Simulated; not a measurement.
{"formula": "MoSeS", "space_group": "R3m", "property": "vacancy", "of": {"defect": "S vacancy", "charge": 0}, "method": {"name": "r²SCAN+rVV10 supercell, relaxed in a fixed cell", "program": "dft", "known_error": "In 25 pure metals the vacancy's energy was 0.3 eV from the measured one on average and up to 1.1 eV off, and five vacancies other than O's in compounds with a gap were 0.2 to 1.1 eV too low; no alloy or metallic compound was checked, and of magnetic compounds only two oxides, whose O vacancies were 0.3 and 0.9 eV too high."}, "notes": ["It is in a supercell of 75 atoms that repeats every 11.3 Å.", "In the compound the chemical potential of S is at most its element's, and wherever it is lower, the vacancy costs less by as much.", "Only the neutral defect was calculated, though in a crystal with a gap a charged one may cost less."], "caution": "The crystal's structure or ground state is in some doubt; see the notes after the results.", "values": {"formation_energy_with_its_atom_put_in_its_element_eV": 3.29, "the_same_with_no_atom_moved_eV": 3.44, "element_as": "orthorhombic S₈ (space group Fddd)", "change_of_net_moment_muB": 0.0}, "structure": {"cell": {"a": 3.24, "c": 19.014}, "sites": [["Mo", "3a", 0, 0, 0], ["Se", "3a", 0, 0, 0.4223], ["S", "3a", 0, 0, 0.2534]], "relaxed_in": "r²SCAN+rVV10", "starting_structure": "a calculated one from the Open Quantum Materials Database"}, "ground_state": {"method": "r²SCAN+rVV10", "program": "dft", "energy_above_hull_meV_per_atom": 7, "magnetic_order": "none"}, "notes_on_the_results": {"notes": ["Relaxing moves the nearest atoms: 3 Mo by under 0.01 Å.", "The crystal's gap in r²SCAN+rVV10 is 0.93 eV, and the vacancy leaves 4.0 empty states in it, about 0.7 eV above the valence band. Its filled levels lie in the valence band or near it, so any electrons that it frees lie that low, which doesn't rule out a deep donor.", "A learned potential (PET-OMat) gave DFT its first guess, and found no other low minimum by pushing the atoms around this vacancy.", "The remaining notes are on the crystal's structure and ground state.", "At its size, the gap in r²SCAN+rVV10 is typically 20 to 40% too narrow, by our tests, and can be under half the real one."]}, "run_times": {"this_property": ["The learned potential PET-OMat, relaxations of a supercell with a vacancy (74 atoms, 1 defect position): 28 s on 16 vCPUs (Intel Xeon).", "r²SCAN+rVV10 relaxation in a fixed cell, 2 runs (2×2×2 k-mesh): 36 s (74 atoms, 5 steps) and 39 s (75 atoms, 4 steps) on 16 vCPUs (AMD EPYC).", "r²SCAN+rVV10 single point, 4 runs (74 atoms): from 36 s (2×2×2 k-mesh) to 53 s (32 k-points) on 16 vCPUs (AMD EPYC), summing to 2.9 min.", "r²SCAN+rVV10 single point, 2 runs (3 atoms): 6 s (200 k-points) and 8 s (800 k-points) on 4 vCPUs (AMD EPYC).", "Together these used 75 vCPU-minutes.", "Its runs, timed or not, include those on the perfect crystal, but not any shared ones behind its element's energy."]}}